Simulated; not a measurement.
{"formula": "C3H5NS2", "space_group": "P-1", "property": "Bader charges", "method": {"name": "r²SCAN+rVV10, with Bader's analysis of the density", "program": "our DFT code", "known_error": "In our tests on over 100 crystals, our DFT code's and VASP's mean charges of an element differed by 0.01 e in the median, and by about 0.3 e at most, in perchlorates, where our DFT code's match a calculation with all the electrons."}, "notes": ["Sites are numbered by element in the order of the structure's list, and are given only where an element's atoms differ by 0.05 e or more.", "A Bader charge is not an oxidation state: in a salt it's usually smaller, and in an alloy it also counts how the atoms share the space.", "Our own script averages the atoms' charges, and gives any maximum of the density on a bond between two like atoms of a non-metal or metalloid to those atoms.", "The remaining notes are on the crystal's structure and ground state.", "In a crystal of molecules, the gap in r²SCAN+rVV10 was typically 35 to 45% narrower than by G₀W₀ in our tests."], "values": {"mean_charges_e": {"C": 0.14, "H": 0.15, "N": -1.29, "S": 0.06}, "charges_of_unlike_sites_e": {"C1": 0.38, "C2": 0.16, "C3": -0.11, "H1": 0.04, "H2": 0.07, "H3": 0.48, "H4": 0.08, "H5": 0.07, "S1": 0.15, "S2": -0.02}, "mean_basin_volumes_Å3": {"C": 8.5, "H": 5.5, "N": 13.2, "S": 26.5}}, "structure": {"cell": {"a": 5.376, "b": 6.393, "c": 7.531, "alpha": 84.6, "beta": 75.59, "gamma": 71.93}, "sites": [["C", "2i", 0.0727, 0.1558, 0.2299], ["C", "2i", 0.1089, 0.4611, 0.6996], ["C", "2i", 0.3083, 0.2408, 0.125], ["H", "2i", -0.002, 0.0821, 0.1367], ["H", "2i", 0.1354, 0.0308, 0.3324], ["H", "2i", 0.3132, 0.6819, 0.5929], ["H", "2i", 0.3544, 0.2138, 0.9781], ["H", "2i", 0.4876, 0.1643, 0.1778], ["N", "2i", 0.1425, 0.6589, 0.68], ["S", "2i", 0.2043, 0.536, 0.1621], ["S", "2i", 0.3307, 0.2275, 0.6079]], "relaxed_in": "r²SCAN+rVV10", "starting_structure": "a measured one from the Crystallography Open Database"}, "ground_state": {"method": "r²SCAN+rVV10", "program": "our DFT code", "energy_above_hull_meV_per_atom": 147, "magnetic_order": "none"}, "run_times": {"this_property": ["Our DFT code, r²SCAN+rVV10 single point with Bader charges (22 atoms, 168 k-points): 10 s on 16 vCPUs (AMD EPYC)."]}}